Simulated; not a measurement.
{"material": "YGa₂ on GaSb(001)", "family": "metallic compounds on III–V and II–VI semiconductors", "design": {"semiconductor": "GaSb", "face": "(001)", "contact": "YGa2"}, "name": "YGa₂ on GaSb(001)", "semiconductor": "GaSb", "semiconductor_face": "(001)", "contact": "YGa2", "contact_structure": "relaxed from COD 1523117", "contact_space_group": "P6/mmm", "spin": "none, so any magnetic order is left out", "terminating_element": null, "segregated_element": null, "method": "Periodic cells of alternating semiconductor and contact, each with two interfaces and its own orientation of the contact, which takes the strain. The learned potential PET-MAD chose each cell's endings and arrangement. Our DFT code then relaxed all but the semiconductor's middle in r²SCAN (PAW, 480 eV). A barrier joins r²SCAN's Fermi level to the bulk's HSE06 band edges through the electrostatic potential in that middle, with spin–orbit coupling in the valence edge. It and the interface energy are means of the cell's two interfaces. The interface energy is against the bulk semiconductor and the strained contact, whose strain energy is the learned potential's, at the chemical potentials given, which are in the middle of any range that is left free, and against the pure element for any added atoms. That with no reservoir has each cell at the potentials that favour it least, of those that the two crystals allow. A relaxation has settled once its forces are under 0.12 eV/Å and the next step promises under 0.03 eV, or once they are under 0.35 eV/Å and two steps have gained under 0.03 eV.", "check_against_measurements": {"summary": "This method failed its comparison with measurements on such contacts. Against 47 published barriers of cleanly laid contacts on III–V crystals, nearly all pure metals and two on an antimony-covered face, it was 0.30 eV off (root mean square), and 0.19 eV too low on average. The difference between two contacts on one crystal was 0.22 eV off, which is worse than the 0.17 eV of predicting none, though the difference between two semiconductors under one metal did beat that. These compounds, the ordered alloys and interface energies are unchecked. So these values are this method's, and aren't known to be a real contact's.", "properties": {}}, "notes": ["every interface is clean and at 0 K; the search lets the outer 3 to 4 Å of each crystal mix, which for a reactive metal can take up most or all of the contact, as that may be only 11 Å thick", "the search is short and can miss the lowest arrangement, and the barriers have no image lowering or band bending", "the k-mesh is shifted to leave out the zone's centre, so states at a band's very edge aren't sampled; a negative barrier means that the Fermi level lies in the band, and its size is rough", "VASP supplied the band edges' small steps from the k-mesh to the true extrema, and the spin–orbit shift"], "caution": "Some of these results are doubtful; see the notes after them.", "electron_barrier_eV": 0.18, "hole_barrier_eV": 0.36, "hse06_band_gap_eV": 0.54, "interface_energy_J_per_m2": 0.38, "interface_energy_with_no_reservoir_J_per_m2": 0.78, "values_are": "means over the cells", "cells_without_a_result": 0, "barrier_standard_error_eV": 0.34, "barrier_standard_error_is": "from the difference between a cell's two interfaces", "chemical_potentials_against_the_elements_eV": {"Ga": -0.23, "Sb": -0.23, "Y": -1.89}, "cells": [{"contact_face": "(10-10)", "contact_strains_percent": [4.8, 3.9], "area_angstrom2": 37.6, "formula": "Ga30Sb16Y11", "electron_barrier_eV": 0.18, "hole_barrier_eV": 0.36, "interface_energy_J_per_m2": 0.38, "rough_electron_barriers_at_the_semiconductors_upper_and_lower_faces_from_the_field_in_its_middle_eV": [0.52, -0.16], "k_mesh": [4, 4, 1], "largest_force_eV_per_angstrom": 0.07, "relaxation_settled": true, "thickest_mixed_layer_angstrom": 2.2, "contact_atoms": 27, "contact_atoms_over_3.6_angstrom_from_the_semiconductors": 18, "structure_from_the_learned_potential": {"lattice_angstrom": [[4.336, 4.336, 0.0], [-4.336, 4.336, 0.0], [0.603, -2.149, 38.814]], "species": ["Ga", "Ga", "Ga", "Ga", "Y", "Y", "Sb", "Sb", "Ga", "Ga", "Sb", "Sb", "Ga", "Ga", "Sb", "Sb", "Ga", "Ga", "Sb", "Sb", "Ga", "Ga", "Sb", "Sb", "Ga", "Ga", "Sb", "Sb", "Ga", "Ga", "Sb", "Sb", "Y", "Ga", "Ga", "Sb", "Sb", "Y", "Y", "Ga", "Ga", "Ga", "Ga", "Y", "Y", "Ga", "Ga", "Ga", "Ga", "Y", "Y", "Ga", "Ga", "Ga", "Ga", "Y", "Y"], "cartesian_positions_angstrom": [[-2.158, 6.483, -13.797], [-2.158, 2.147, -13.797], [1.535, 4.314, -12.746], [-2.8, 4.314, -12.744], [-0.224, 6.479, -11.553], [-0.224, 2.143, -11.553], [-2.162, 4.309, -10.112], [2.174, 4.309, -10.113], [-4.304, 4.34, -8.468], [0.033, 4.34, -8.468], [-0.002, 2.171, -6.927], [-0.002, 6.508, -6.927], [-2.168, 2.168, -5.366], [2.168, 2.168, -5.366], [-2.168, 4.336, -3.833], [2.168, 4.336, -3.833], [0.0, 0.0, -2.3], [0.0, 4.336, -2.3], [0.0, 2.168, -0.766], [0.0, 6.504, -0.766], [-2.168, 2.168, 0.766], [2.168, 2.168, 0.766], [-2.168, 4.336, 2.3], [2.168, 4.336, 2.3], [0.0, 0.0, 3.833], [0.0, 4.336, 3.833], [0.0, 2.168, 5.366], [0.0, 6.504, 5.366], [-2.198, 2.164, 6.913], [2.198, 2.164, 6.907], [-2.189, 4.34, 8.507], [2.152, 4.327, 8.507], [-0.037, 2.165, 9.746], [-0.027, 7.774, 10.138], [-0.026, 5.216, 10.141], [2.15, 2.171, 11.924], [2.112, 6.505, 11.935], [-4.295, 4.344, 13.184], [0.042, 4.328, 13.186], [-1.745, 2.166, 14.528], [-1.85, 6.503, 14.519], [-2.347, 4.324, 15.584], [1.99, 4.346, 15.585], [0.14, 6.504, 16.802], [0.155, 2.167, 16.831], [2.515, 4.331, 17.964], [-1.821, 4.337, 17.963], [-2.174, 2.166, 19.104], [-2.168, 6.501, 19.115], [-4.144, 4.333, 20.31], [0.192, 4.335, 20.31], [-1.785, 2.166, 21.49], [-1.784, 6.501, 21.497], [-2.138, 4.332, 22.644], [2.198, 4.335, 22.644], [0.229, 2.165, 23.77], [0.23, 6.501, 23.772]]}, "structure_relaxed_in_r2scan": {"lattice_angstrom": [[4.336, 4.336, 0.0], [-4.336, 4.336, 0.0], [0.356, -2.126, 38.609]], "species": ["Ga", "Ga", "Ga", "Ga", "Y", "Y", "Sb", "Sb", "Ga", "Ga", "Sb", "Sb", "Ga", "Ga", "Sb", "Sb", "Ga", "Ga", "Sb", "Sb", "Ga", "Ga", "Sb", "Sb", "Ga", "Ga", "Sb", "Sb", "Ga", "Ga", "Sb", "Sb", "Y", "Ga", "Ga", "Sb", "Sb", "Y", "Y", "Ga", "Ga", "Ga", "Ga", "Y", "Y", "Ga", "Ga", "Ga", "Ga", "Y", "Y", "Ga", "Ga", "Ga", "Ga", "Y", "Y"], "cartesian_positions_angstrom": [[-2.19, 6.458, -13.637], [-2.19, 2.122, -13.637], [1.582, 4.291, -12.623], [-2.752, 4.291, -12.624], [-0.236, 6.447, -11.426], [-0.236, 2.111, -11.426], [-2.155, 4.271, -10.033], [2.18, 4.271, -10.032], [-4.283, 4.34, -8.447], [0.053, 4.34, -8.446], [-0.0, 2.174, -6.91], [-0.0, 6.511, -6.91], [-2.168, 2.168, -5.366], [2.168, 2.168, -5.366], [-2.168, 4.336, -3.833], [2.168, 4.336, -3.833], [0.0, 0.0, -2.3], [0.0, 4.336, -2.3], [0.0, 2.168, -0.766], [0.0, 6.504, -0.766], [-2.168, 2.168, 0.766], [2.168, 2.168, 0.766], [-2.168, 4.336, 2.3], [2.168, 4.336, 2.3], [0.0, 0.0, 3.833], [0.0, 4.336, 3.833], [0.0, 2.168, 5.366], [0.0, 6.504, 5.366], [-2.196, 2.168, 6.9], [2.2, 2.168, 6.898], [-2.116, 4.332, 8.494], [2.219, 4.34, 8.494], [0.063, 2.167, 9.671], [0.065, 7.783, 10.144], [0.066, 5.222, 10.146], [2.205, 2.167, 11.873], [2.249, 6.503, 11.863], [-4.296, 4.35, 13.171], [0.04, 4.319, 13.171], [-2.21, 2.166, 14.45], [-2.282, 6.502, 14.464], [-2.009, 4.336, 15.53], [2.328, 4.333, 15.53], [0.038, 6.503, 16.7], [0.034, 2.166, 16.744], [2.113, 4.335, 17.934], [-2.223, 4.334, 17.934], [-2.061, 2.166, 19.03], [-2.038, 6.503, 19.026], [-4.311, 4.333, 20.272], [0.025, 4.337, 20.271], [-2.226, 2.166, 21.439], [-2.229, 6.502, 21.435], [-2.131, 4.335, 22.561], [2.204, 4.334, 22.561], [0.01, 2.166, 23.724], [0.01, 6.502, 23.726]]}}], "notes_on_the_results": {"notes": ["at electron barriers under 0.20 eV the Fermi level is inside r²SCAN's own conduction band, whose electrons may hold the barrier up", "in its cell the two crystals have mixed, so the interface isn't abrupt: the barrier there is that of the mixed layer found, and not of the contact's own crystal and face, and the interface energy includes the heat of that reaction, as far as this thin cell and short search let it go", "the search could add or remove atoms at the chemical potentials given, as if from a reservoir, and the interface energy includes what that gained; had the two crystals been their only source, with pure elements left over, the same cells would give 0.78 J/m², or less if those elements reacted in turn", "the calculated gap is 0.2 to 0.4 eV narrower than the measured one"]}, "run_times": ["structure search with the learned potential PET-MAD (57 atoms): 561 s on 16 vCPUs (AMD EPYC).", "r²SCAN relaxation in our DFT code (57 atoms): 57 s on 16 vCPUs (Intel Xeon).", "r²SCAN single point in our DFT code (57 atoms): 366 s on 16 vCPUs (Intel Xeon)."]}